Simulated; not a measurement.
{"formula": "Na2EuSiO4", "space_group": "I-42m", "property": "relaxed structure and formation energy", "method": {"name": "r²SCAN", "program": "dft", "known_error": "On oxides and halides in our tests, it missed measured formation enthalpies by 0.07 eV per atom and volumes by 1% on average. Its competing phases and elements may have used any of our builds. Put on one zero, their energies agreed within 0.13 meV per atom in nine of ten, but about one magnetic run in fifty ended in another state."}, "notes": ["A learned potential took the relaxation's first steps, and DFT finished it. No distortion of lower symmetry was looked for, except any that an order of spins or orbitals brings, so the crystal may be unstable against one.", "The hull is built from a list of measured and predicted phases of these elements, in the same method. Most of those were relaxed by a learned potential and then loosely by DFT, which in a few left the potential's cell as it was.", "Our list of phases has no other structure of this formula, so none was compared.", "r²SCAN can make the volume of a compound of divalent Eu 5% too small.", "r²SCAN can choose the wrong magnetic order, or give one to a crystal that really has none."], "values": {"formation_energy_eV_per_atom": -2.631, "energy_above_hull_meV_per_atom": 63, "cohesive_energy_eV_per_atom": 5.18, "band_gap_eV": 0.68, "gap_is_direct": false, "least_direct_gap_eV": 0.76, "density_g_per_cm3": 4.64, "volume_Å3_per_atom": 12.99, "magnetic_order": "ferromagnetic", "kind_of_order_is_decided_in_this_method": true, "net_moment_μB_per_formula_unit": 7.0, "dimensions_of_bonding": 3, "is_polar": false, "nearest_neighbours_Å": {"Si–O": 1.65, "Na–O": 2.21, "Eu–O": 2.68}, "neighbours": {"Na": "4 O at 2.21 Å [NaO₄, with angles of 96 and 144°]", "Eu": "8 O (4 at 2.68 and 4 at 2.80 Å) [EuO₈ triangular dodecahedron]", "Si": "4 O at 1.65 Å [SiO₄ tetrahedron]", "O": "1 Si at 1.65 Å, 2 Na at 2.21 Å and 2 Eu at 2.68 and 2.80 Å"}, "shortest_distances_of_other_pairs_Å": {"Na–Na": 3.25, "Eu–Si": 3.25, "Na–Eu": 3.26, "Na–Si": 3.26}, "lowest_mixture_of_other_formulas": [{"formula": "Na4SiO4", "space_group": "P-1", "share_of_atoms": 0.562, "formation_energy_eV_per_atom": -2.278, "structure_is_from": "the Materials Project"}, {"formula": "Eu2SiO4", "space_group": "P2_1/c", "share_of_atoms": 0.438, "formation_energy_eV_per_atom": -3.23, "structure_is_from": "the Materials Project"}], "energy_above_that_mixture_meV_per_atom": 63}, "structure": {"cell": {"a": 5.656, "c": 6.497}, "sites": [["Na", "4d", 0, 0.5, 0.25], ["Eu", "2a", 0, 0, 0], ["Si", "2b", 0, 0, 0.5], ["O", "8i", 0.1695, 0.1695, 0.3565]], "relaxed_in": "r²SCAN", "before_relaxation": {"source": "a calculated one from the Open Quantum Materials Database", "space_group": "I-42m", "cell": {"a": 5.563, "c": 6.282}, "sites": [["Na", "4d", 0, 0.5, 0.25], ["Eu", "2a", 0, 0, 0], ["Si", "2b", 0, 0, 0.5], ["O", "8i", 0.1735, 0.1735, 0.3526]]}}, "notes_on_the_results": {"notes": ["Through its 4 O, Na shares edges with 4 Eu, and corners with 4 Na (Na–O–Na 129°) and 4 Si. Through its 8 O, Eu shares edges with 8 Na and 2 Si, and corners with 8 Eu and 4 Si. Through its 4 O, Si shares edges with 2 Eu, and corners with 8 Na and 4 Eu.", "The formation energy is relative to bcc Na, distorted bcc Eu (antiferromagnetic in r²SCAN), diamond Si and O₂ molecules.", "The band gap is indirect, from the zone-boundary point k = (0, 0, 1) to Γ. Both edges of the gap belong to the majority spin. The least direct gap within one spin lies at Γ. r²SCAN puts europium's filled 4f states too high, so the real gap may be much wider than r²SCAN's. Here k is in the reciprocal axes of the conventional cell."]}, "run_times": {"relaxation_and_ground_state": ["The learned potential PET-OMat, first guess at the structure, which DFT may not use (8 atoms): 7 s on 4 vCPUs (AMD EPYC).", "r²SCAN single point, 10 runs (spin-polarised): from 9 s (16 atoms, 64 k-points, light settings) to 37 s (32 atoms, 32 k-points, light settings) on 4 vCPUs, summing to 2.9 min.", "r²SCAN single point, 2 runs (spin-polarised): 8 s (16 atoms, 256 k-points) and 24 s (32 atoms, 128 k-points) on 16 vCPUs.", "r²SCAN relaxation (8 atoms, 192 k-points, spin-polarised, 5 steps): 31 s on 4 vCPUs (Intel Xeon).", "r²SCAN single point with band energies (8 atoms, 8×8×8 k-mesh, bands at 145 k-points, spin-polarised): 8 s on 16 vCPUs (AMD EPYC).", "r²SCAN single point with band energies (8 atoms, 8×8×8 k-mesh, bands at 12 k-points, spin-polarised): 33 s on 4 vCPUs (Intel Xeon).", "Together these used 27 vCPU-minutes."]}}